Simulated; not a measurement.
{"material": "amorphous SiO₂/largely crystalline HfO₂ with an oxide layer of 50% Ca and 50% U", "family": "dipole layers between amorphous silica and largely crystalline hafnia", "design": {"dopant": "U", "codopant": "Ca", "share": 50}, "added_cations_1e14_per_cm2": {"Ca": 3.63, "U": 3.63}, "method": "Learned potentials made this structure. NEP89 quenched the two films, and PET-MAD relaxed them, and then, with every mass set to 25 u, melted the middle of the stack at 5000 K, held it at 3200 K for 4.5 ps, cooled it to 1400 K in 9 ps and then to 100 K, and relaxed it. r²SCAN at 500 eV (PAW, Γ point, dipole correction) then relaxed it for up to 12 steps, towards 0.12 eV/Å. Atoms tagged 0 stayed where the potentials put them, and those tagged 2 moved as one body. The undoped stacks' and crystalline oxides' values were calculated beforehand in the DFT code, with the same PAW files. A threshold shift is the vacuum step of a blank, which is the same stack with a layer of HfO₂, less this stack's.", "check_against_measurements": "This method missed its check: for six elements, differences between mean shifts were 0.32 V off, where 0.25 was allowed and predicting no change gives 0.44. That supports a large change's direction, and not its size. The other quantities are unchecked. No measured shift was compared for Ca. No measured shift was compared for U.", "limits": "There is no silicon channel, gate metal or fixed charge, and the layer was put at the interface by hand. The potentials have no explicit long-range electrostatics. PET-MAD's energies favour large dipoles more than r²SCAN's do, so it probably exaggerates differences between layers. The slab's free faces can set its gap. The melt's height is fixed by an assumed volume for each oxide, which the added thickness mostly repeats.", "note": "This is one small glass. Its step scatters from glass to glass by 0.6 to 1.2 V, depending on the layer, so only the mean of many is a prediction. A state's shares are as the DFT code divides it among the atoms, and another division would give other shares.", "zero_of_the_shifts": "The blank only adds HfO₂ to HfO₂, which should shift nothing, yet its vacuum step lies 0.26 ± 0.05 V from that of the stack with no layer, for an unknown cause. So the zero of these shifts is unsure by about that much, and those from the blank were mostly more negative than the measured ones.", "threshold_shift_of_all_cells_V": {"mean": -0.321, "standard_error": 0.074, "cells": 124, "mean_from_the_stack_with_no_layer": -0.041}, "left_out_of_the_mean_because": "the gap was under 0.2 eV", "r2SCAN": {"vacuum_step_hafnia_less_silica_eV": -2.41, "slab_gap_eV": 0.03, "highest_filled_state_shares": {"O": 0.94, "Si": 0.06, "Hf": 0.0, "Ca": 0.0, "U": 0.0}, "lowest_empty_state_shares": {"O": 0.09, "Si": 0.0, "Hf": 0.0, "Ca": 0.0, "U": 0.9}, "threshold_shift_V": 0.988, "largest_force_left_eV_per_angstrom": 0.111, "dopants": {"Ca": {"effective_coordination_number": 5.62, "oxygen_bond_angstrom": 2.392, "share_of_its_oxygens_on_Si": 0.55, "share_of_its_oxygens_on_Hf": 0.35}, "U": {"effective_coordination_number": 4.54, "oxygen_bond_angstrom": 2.019, "share_of_its_oxygens_on_Si": 0.42, "share_of_its_oxygens_on_Hf": 0.26}}, "Si_O_Si_bridges": 40, "oxygens_on_one_Si": 16, "O_O_bonds": 0}, "structure_from_the_learned_potentials": {"cell_angstrom": [10.5, 10.5, 30.0], "elements": "O O Si O O O O O O Si Si O Si Si Si O O O Si O O O Si O O O Si Si O O Si O O O Si O Si O O Si O O O O O Si O Si O Si Si O O Si Si Si O O O O O Si O O O O Si Si O O O O Hf Hf O Hf O O Hf O Hf O O Hf Hf O Hf O Hf O O O O O O Hf O O O O O Hf O Hf O O Hf Hf O O Hf O O O O O O O O O Hf O O O O Hf O O Hf Hf Hf O O Hf O Hf Hf O O O O O Hf O O O Ca O O U Ca U O Ca O U U O O O O O O Ca O O O O", "tags": "100001000111110101000100000111101001000111011101100111001001000100101010111212121111222121222211111122111121212122212122121122121111222222221122111111111111111111111111", "positions_angstrom": [[5.286, 4.356, 10.367], [2.27, 1.735, 8.596], [4.449, 5.534, 6.399], [8.019, 7.15, 5.406], [8.524, 3.012, 6.63], [9.474, 7.091, 9.657], [5.318, 6.712, 5.658], [0.569, 9.319, 8.846], [6.514, 10.289, 7.896], [2.828, 0.735, 9.708], [0.57, 8.734, 14.002], [5.824, 8.768, 10.012], [1.331, 1.515, 11.855], [9.37, 0.473, 13.499], [6.81, 8.898, 8.714], [5.221, 1.112, 15.751], [5.598, 1.404, 6.033], [8.283, 9.208, 9.336], [6.651, 0.181, 6.298], [6.735, 7.722, 7.604], [9.37, 0.597, 8.05], [4.776, 10.129, 12.203], [8.494, 4.187, 7.743], [1.124, 5.967, 8.522], [9.398, 8.479, 7.097], [2.342, 7.92, 7.375], [1.857, 1.486, 7.008], [10.108, 3.638, 10.332], [4.08, 1.398, 10.476], [0.294, 7.209, 14.533], [6.092, 2.471, 15.901], [7.057, 4.287, 8.444], [10.488, 5.003, 15.916], [2.818, 5.676, 6.305], [5.484, 4.293, 8.788], [5.359, 6.032, 14.626], [4.62, 2.615, 6.531], [8.17, 0.663, 5.861], [8.886, 5.684, 7.327], [5.221, 8.705, 11.52], [9.778, 9.401, 13.258], [6.179, 7.828, 12.495], [1.88, 10.378, 6.776], [2.822, 2.046, 17.281], [0.835, 2.692, 10.859], [0.376, 6.441, 9.91], [4.791, 5.529, 7.994], [9.822, 6.432, 15.633], [3.868, 7.785, 11.444], [1.972, 9.331, 8.01], [1.638, 6.504, 7.055], [8.831, 3.224, 11.274], [0.175, 1.277, 12.928], [2.41, 7.381, 12.097], [9.27, 1.555, 6.726], [6.573, 7.714, 5.984], [1.438, 7.263, 10.834], [0.367, 1.914, 6.45], [4.869, 4.063, 5.799], [3.025, 9.916, 16.647], [4.868, 2.918, 8.133], [9.285, 6.987, 6.445], [3.149, 9.836, 9.002], [5.278, 2.178, 12.714], [9.59, 3.572, 8.771], [6.321, 9.27, 5.512], [4.216, 1.157, 12.073], [9.541, 9.507, 8.353], [1.715, 0.332, 10.835], [3.066, 2.214, 6.211], [0.146, 5.071, 10.773], [0.346, 6.641, 6.053], [5.01, 5.536, 16.699], [8.29, 4.594, 20.496], [10.159, 0.511, 20.96], [3.11, 0.738, 23.057], [6.563, 0.414, 20.803], [8.36, 9.829, 22.578], [4.837, 9.499, 20.452], [6.609, 7.424, 24.591], [10.337, 1.707, 19.254], [9.879, 7.447, 16.925], [9.241, 0.933, 15.027], [6.52, 1.729, 19.092], [10.11, 5.985, 23.068], [3.106, 4.611, 24.542], [8.363, 3.32, 24.164], [6.87, 4.667, 12.665], [4.861, 8.572, 24.162], [6.56, 8.46, 20.638], [1.361, 7.101, 22.776], [4.859, 1.856, 22.771], [4.86, 7.103, 22.773], [3.108, 9.861, 24.525], [6.421, 6.973, 16.892], [8.323, 9.667, 20.402], [1.429, 0.349, 18.944], [1.256, 6.097, 18.912], [4.83, 8.183, 18.743], [10.436, 1.662, 17.252], [10.108, 7.423, 24.591], [3.11, 5.984, 23.068], [3.193, 0.451, 20.931], [1.217, 4.688, 20.458], [4.778, 0.278, 18.834], [9.972, 3.632, 19.634], [6.609, 5.988, 23.065], [3.256, 1.745, 19.242], [10.114, 2.171, 24.584], [4.865, 2.788, 19.316], [8.36, 8.575, 24.163], [7.892, 8.815, 15.007], [8.365, 4.58, 22.585], [1.364, 1.855, 22.766], [1.356, 9.827, 22.578], [7.462, 2.899, 20.253], [6.612, 9.867, 24.534], [2.935, 8.386, 20.27], [4.865, 9.828, 22.579], [10.115, 4.613, 24.542], [1.406, 9.655, 20.531], [3.11, 2.168, 24.591], [6.786, 5.886, 20.878], [10.036, 5.828, 20.932], [4.856, 4.577, 22.585], [4.859, 3.32, 24.166], [8.564, 0.602, 18.964], [6.61, 4.614, 24.536], [3.288, 6.681, 19.05], [6.61, 7.006, 19.142], [9.87, 6.979, 18.879], [2.976, 5.663, 20.78], [8.359, 7.104, 22.774], [10.112, 0.736, 23.058], [6.61, 2.174, 24.587], [1.36, 8.571, 24.162], [6.61, 0.738, 23.059], [3.112, 7.421, 24.594], [10.109, 9.865, 24.533], [8.361, 1.855, 22.771], [8.293, 5.728, 18.769], [1.763, 2.833, 19.953], [1.363, 3.32, 24.164], [1.36, 4.576, 22.583], [5.085, 8.731, 15.086], [2.705, 6.042, 12.948], [1.992, 5.214, 14.924], [8.252, 8.322, 18.847], [8.378, 6.122, 14.976], [4.945, 9.749, 16.824], [9.16, 3.076, 15.944], [1.66, 1.113, 15.986], [7.155, 2.844, 14.712], [8.958, 9.896, 16.754], [0.851, 9.761, 15.263], [7.223, 2.873, 12.48], [6.717, 7.436, 14.644], [5.036, 5.64, 18.739], [8.04, 0.983, 12.655], [6.745, 9.942, 17.27], [3.193, 6.205, 16.934], [1.379, 2.741, 15.097], [2.754, 1.605, 12.729], [4.871, 5.644, 12.044], [5.032, 3.674, 16.117], [10.303, 8.518, 20.172], [7.086, 2.399, 17.225], [1.866, 8.604, 13.057]]}, "structure_after_r2SCAN": {"cell_angstrom": [10.5, 10.5, 30.0], "elements": "O O Si O O O O O O Si Si O Si Si Si O O O Si O O O Si O O O Si Si O O Si O O O Si O Si O O Si O O O O O Si O Si O Si Si O O Si Si Si O O O O O Si O O O O Si Si O O O O Hf Hf O Hf O O Hf O Hf O O Hf Hf O Hf O Hf O O O O O O Hf O O O O O Hf O Hf O O Hf Hf O O Hf O O O O O O O O O Hf O O O O Hf O O Hf Hf Hf O O Hf O Hf Hf O O O O O Hf O O O Ca O O U Ca U O Ca O U U O O O O O O Ca O O O O", "tags": "100001000111110101000100000111101001000111011101100111001001000100101010111212121111222121222211111122111121212122212122121122121111222222221122111111111111111111111111", "positions_angstrom": [[5.348, 4.282, 10.393], [2.27, 1.735, 8.596], [4.449, 5.534, 6.399], [8.019, 7.15, 5.406], [8.524, 3.012, 6.63], [9.405, 7.044, 9.56], [5.318, 6.712, 5.658], [0.569, 9.319, 8.846], [6.514, 10.289, 7.896], [2.78, 0.724, 9.705], [0.332, 8.871, 13.852], [5.762, 8.823, 9.965], [1.222, 1.479, 11.822], [9.094, 0.555, 13.281], [6.81, 8.898, 8.714], [5.153, 1.234, 15.411], [5.598, 1.404, 6.033], [8.274, 9.222, 9.343], [6.651, 0.181, 6.298], [6.735, 7.722, 7.604], [9.37, 0.597, 8.05], [4.766, 10.22, 12.201], [8.494, 4.187, 7.743], [1.124, 5.967, 8.522], [9.398, 8.479, 7.097], [2.342, 7.92, 7.375], [1.857, 1.486, 7.008], [10.101, 3.7, 10.326], [3.967, 1.445, 10.516], [0.121, 7.327, 14.35], [5.978, 2.631, 15.528], [7.057, 4.287, 8.444], [10.307, 5.21, 15.852], [2.818, 5.676, 6.305], [5.484, 4.293, 8.788], [5.197, 6.106, 14.447], [4.62, 2.615, 6.531], [8.17, 0.663, 5.861], [8.886, 5.684, 7.327], [5.116, 8.806, 11.443], [9.494, 9.46, 13.108], [6.042, 7.857, 12.379], [1.88, 10.378, 6.776], [2.541, 2.311, 16.875], [0.758, 2.674, 10.854], [0.315, 6.463, 9.865], [4.791, 5.529, 7.994], [9.646, 6.616, 15.484], [3.723, 7.962, 11.368], [1.972, 9.331, 8.01], [1.638, 6.504, 7.055], [8.778, 3.422, 11.275], [0.051, 1.218, 12.866], [2.264, 7.56, 12.024], [9.27, 1.555, 6.726], [6.573, 7.714, 5.984], [1.306, 7.389, 10.767], [0.367, 1.914, 6.45], [4.869, 4.063, 5.799], [2.868, 10.222, 16.261], [4.868, 2.918, 8.133], [9.285, 6.987, 6.445], [3.149, 9.836, 9.002], [5.074, 2.352, 12.681], [9.59, 3.572, 8.771], [6.321, 9.27, 5.512], [4.102, 1.203, 12.109], [9.541, 9.507, 8.353], [1.649, 0.314, 10.807], [3.066, 2.214, 6.211], [0.226, 5.093, 10.761], [0.346, 6.641, 6.053], [4.83, 5.593, 16.521], [8.067, 4.784, 20.198], [9.977, 0.781, 20.652], [2.901, 0.984, 22.75], [6.342, 0.66, 20.451], [8.15, 10.075, 22.272], [4.611, 9.741, 20.155], [6.399, 7.67, 24.285], [10.156, 1.937, 18.924], [9.676, 7.696, 16.711], [8.921, 1.062, 14.782], [6.319, 1.893, 18.682], [9.9, 6.231, 22.762], [2.896, 4.857, 24.235], [8.154, 3.566, 23.858], [6.79, 4.842, 12.51], [4.652, 8.818, 23.856], [6.335, 8.705, 20.368], [1.152, 7.347, 22.469], [4.649, 2.102, 22.465], [4.651, 7.349, 22.467], [2.898, 10.107, 24.218], [6.196, 7.123, 16.672], [8.11, 9.914, 20.108], [1.248, 0.584, 18.63], [1.06, 6.33, 18.628], [4.626, 8.398, 18.456], [10.263, 1.826, 16.913], [9.899, 7.669, 24.284], [2.9, 6.23, 22.762], [2.986, 0.72, 20.618], [1.013, 4.92, 20.162], [4.489, 0.478, 18.504], [9.774, 3.836, 19.408], [6.4, 6.234, 22.759], [3.032, 1.98, 18.846], [9.904, 2.417, 24.278], [4.669, 2.992, 18.78], [8.15, 8.821, 23.856], [7.548, 9.028, 14.903], [8.155, 4.826, 22.279], [1.154, 2.101, 22.46], [1.146, 10.073, 22.271], [7.205, 3.132, 19.825], [6.403, 10.113, 24.228], [2.723, 8.631, 19.972], [4.656, 10.074, 22.272], [9.905, 4.859, 24.236], [1.212, 9.915, 20.234], [2.9, 2.414, 24.285], [6.586, 6.108, 20.605], [9.825, 6.069, 20.621], [4.646, 4.823, 22.279], [4.65, 3.566, 23.86], [8.404, 0.83, 18.668], [6.401, 4.86, 24.23], [3.085, 6.898, 18.78], [6.407, 7.228, 18.902], [9.669, 7.206, 18.665], [2.768, 5.913, 20.504], [8.149, 7.35, 22.467], [9.902, 0.982, 22.752], [6.4, 2.42, 24.281], [1.151, 8.817, 23.856], [6.4, 0.984, 22.753], [2.903, 7.667, 24.288], [9.9, 10.111, 24.227], [8.152, 2.101, 22.465], [8.086, 5.952, 18.507], [1.592, 3.101, 19.592], [1.153, 3.566, 23.858], [1.151, 4.822, 22.276], [4.797, 8.81, 14.887], [2.594, 6.229, 12.874], [1.788, 5.372, 14.803], [8.043, 8.542, 18.597], [8.206, 6.294, 14.825], [4.778, 9.942, 16.538], [9.019, 3.275, 15.58], [1.42, 1.326, 15.574], [7.027, 3.015, 14.325], [8.764, 10.12, 16.544], [0.545, 9.886, 15.134], [6.973, 3.05, 12.123], [6.506, 7.553, 14.505], [4.829, 5.85, 18.532], [7.866, 1.133, 12.344], [6.514, 10.287, 17.199], [3.028, 6.284, 16.682], [1.013, 2.989, 14.759], [2.608, 1.536, 12.787], [4.714, 5.771, 11.978], [4.867, 3.786, 15.759], [10.103, 8.778, 19.902], [6.972, 2.611, 16.846], [1.67, 8.789, 12.951]]}, "run_times": ["melt and quench of 2 cells with the learned potential PET-MAD, 64 runs (168 atoms): 3,967 to 7,503 s each on 4 vCPUs (AMD EPYC).", "r²SCAN relaxation, 128 runs (168 atoms): 435 to 2,648 s each on 16 vCPUs (AMD EPYC, Intel Xeon).", "HSE06 single point, 4 runs (168 atoms): 721 to 2,052 s each on 16 vCPUs (AMD EPYC, Intel Xeon)."]}